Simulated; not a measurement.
{"title": "A matched pair for the selective deposition of HfO₂: Hf(NEtMe)₄, with no inhibitor, on Cl-terminated Si and on SiO₂", "precursor": "Hf(NEtMe)₄ [tetrakis(ethylmethylamido)hafnium]", "series": ["Selective deposition: Hf(NEtMe)₄ [tetrakis(ethylmethylamido)hafnium], with no inhibitor, on two surfaces. The first is each member in turn, and the second is amorphous SiO₂ with 4.1 OH per nm²", "Selective deposition: each precursor, with no inhibitor, on two surfaces. The first is Si(100)-(2×1), with one Cl on each dimer atom, and the second is amorphous SiO₂ with 4.1 OH per nm²"], "method": "Plane-wave PAW DFT, on periodic slabs. Learned potentials quenched any glass and proposed the poses and paths, and r²SCAN+rVV10 refined the lowest, so it gives the structures, bond lengths and charges. The other functionals' energies are single points on those structures, with hybrids only where the slab has a gap. A lower pose or path may exist, and only a few sorts of first reaction were searched.", "known_errors": "Such calculations failed our test of whether they predict a measured selectivity. A kinetic rule, which we fixed beforehand, turned their energies into a call of growth on one surface, on the other, or with no selectivity. It was right for 22 of 50 published cases (44%), where always saying “no selectivity” is right for 25. Of the 25 selective cases it got 6 and had 3 backwards, and it called 9 of the other 25 selective. Where all the functionals agreed it was right for 19 of 38. On 24 further cases it got 11, as does that same guess. This tests the slabs, the energies and that rule together, and says nothing of any one energy's accuracy. The simpler comparisons of rates that are given here weren't tested themselves, and neither they nor the methods' agreement should be read as a forecast of whether or where a film grows. Each surface is one small, ideal patch, which is taken to stay as it is. A rate is that of the most reactive site that was found, however scarce, so a face with few such sites can seem as reactive as one with many. Steps, grain boundaries, dirt, later reactions, the precursor's decomposition in the gas and the growth of nuclei are left out, so a ratio of first steps' rates isn't a film's selectivity. This method's transition states missed our check against measurements: r²SCAN+rVV10 put 18 of 19, mostly of small molecules on silicon and metals, lower against the gas than experiments do, and was off by 0.38 eV on average (76% of their mean size, or 3.7 decades in a rate at 250 °C), and rev-vdW-DF2 by 0.30 eV (59%). A second check judged r²SCAN+rVV10's mean errors by pass marks that we fixed beforehand. Its measurements are mostly of small molecules, and its desorptions mostly of weakly bound ones, near 200 K. The 55 free-energy barriers to desorption from metals were 22% off, mostly too high, which passes, but is no better than guessing one value for all (rev-vdW-DF2 was 30% off, mostly too low, and misses). Without Au and Ag r²SCAN+rVV10's error is 32%, which would miss. The 31 on bare oxides and graphite were 18% off, which passes (rev-vdW-DF2 was 29% off, and misses). The 20 prefactors of desorption were 1.5 decades off, mostly too high, which only just passes, but is no better than guessing one value for all. The 16 free-energy barriers to a first reaction on metals were 26% off, mostly too low, which misses (rev-vdW-DF2 was 26% off, mostly too low, and misses). The 14 free-energy barriers to a layer's decomposition on metals were 51% off, mostly too high, which misses, and is no better than guessing one value for all (rev-vdW-DF2 was 50% off, and misses). The worst was four times too high, in a perfect layer that left its fragments no free site, and 3 more layers gave no value. The 10 chances that a precursor reacts at a collision were 4.2 decades off, too high in 8, which misses, and is no better than guessing one value for all (rev-vdW-DF2 was 4.0 decades off, too high in 8, and misses). About half of those references are our estimates from the dose that saturates a face, whereas the calculation is for its best site. The 12 chances that H₂ or CH₄ reacts at a collision with a metal were 1.6 decades off, too high in 12, which passes (rev-vdW-DF2 was 1.0 decades off, too high in 10, and passes). The 43 full layers' densities were 27% off, which misses. On metals the outcome was right for 42 of 43 molecules that react on heating, and 18 of 27 that leave whole, which misses. Another 5 of its slowest cases hadn't ended. No rate was checked for a precursor of Mo, Ru or Hf, on a native oxide, or for any precursor on a layer. The SiO₂ slab isn't in its lowest form. The values here count from the slab as it was prepared, unless they say otherwise.", "definitions": "Energies are electronic ones, in eV, with no zero-point term. A binding energy, a top and a reaction energy count from the surface and the molecule apart, and are negative where they lie lower. A reaction's top is its highest saddle, or what stands in for one, and its products may lie higher still. Its barrier is that top above the whole molecule's bound state, as it's given. No barrier was searched between that state and the gas or a path's start, so the desorption barrier is taken as the binding's size. A reaction's values are those of the site where its path was followed, and its product may lie lower at another. A table of the fastest reaction's rates takes each method's own fastest at each temperature. A star marks what is bound to the surface, and ·H a molecule or ligand that has taken up a hydrogen.", "rates": {"about": "Rates are by transition-state theory, from each named method's energies on r²SCAN+rVV10's structures, with a value for each temperature. The spread is the range of the methods' logarithms. rev-vdW-DF2 and optB88-vdW are close kin, so their agreement shows little. Gases are ideal, with their translation, rigid rotation, symmetry number and spin. Calculated vibrations are r²SCAN+rVV10's harmonic ones, of the whole molecule and of the surface's light atoms that it engages. A small imaginary one counts as real, and any under 50 cm⁻¹ is raised to that. Estimated vibrations come from a rule of ours, which turns a gas's rigid motions into soft vibrations and is fitted to calculated ones, so their prefactors are only typical ones. On 919 calculated states, most of them outside that fit, it misses the free energy's thermal part by 12% on average (about 13-fold in a rate at 280 °C), and by far more with bulky ligands, so it's shifted to match a like calculated state where there is one. Every site is taken to cover 0.2 nm², to match the calculated one, to ignore its neighbours and to trap each molecule that strikes it while it's empty. Desorption follows from that by detailed balance. “At once” marks a constant over kT/h, about 10¹³ s⁻¹, where this theory fails and no spread is given. A reaction's rate is how fast an unreacted site is converted for good, if that were its only reaction. A product can fall back until its by-product leaves, or until a further step uses it up, which is assumed to take a second. Only the time that a site spends unreacted is counted, so a rate can exceed that step's. A reaction with no barrier, whose product lies below the bound molecule, is taken straight from the gas, with no wait as that molecule, so its rate is an upper limit. The rate includes the wait for a molecule, so it can't exceed the collisions, and methods that all reach that limit may still differ on the barrier. Tunnelling, other conformers and a weakly bound molecule's free gliding are left out, so the spread isn't the whole error. These are single steps on an ideal face, and not rates of growth.", "celsius": [150, 250, 350], "pressures_Pa": {"precursor": 10}}, "surfaces": {"Cl-terminated Si": {"is": "Si(100)-(2×1), with one Cl on each dimer atom", "slab's_band_edges_from_the_vacuum_eV": {"r²SCAN+rVV10": {"highest_filled": -6.22, "lowest_empty": -4.71}, "HSE06-D3(BJ)": {"highest_filled": -6.55, "lowest_empty": -4.6}}}, "SiO₂": {"is": "amorphous SiO₂ with 4.1 OH per nm²", "note": "This is one patch of 1.5 nm² of one glass, whose sites differ from each other and from other patches'. It has strained small rings, and hollows about 5 Å deep.", "slab's_band_edges_from_the_vacuum_eV": {"r²SCAN+rVV10": {"highest_filled": -8.15, "lowest_empty": -1.93}, "HSE06-D3(BJ)": {"highest_filled": -9.09, "lowest_empty": -1.75}}}}, "precursor_on_the_clean_surfaces": {"Cl-terminated Si": {"cell": "1.18 nm², 80 atoms before the gas, 2×2 k-points and 510 eV", "doubts": ["Some of these results are doubtful; see the notes after them."], "whole_molecule": {"held_by": "no bond or hydrogen bond, going by distances", "shortest_distances_Å": {"its H to the face's Cl": 2.82}, "binding_energy_eV": {"r²SCAN+rVV10": -0.76, "rev-vdW-DF2": -0.7, "optB88-vdW": -1.04, "HSE06-D3(BJ)": -0.81, "spread": "0.34 eV (45%)"}, "vibrations": "calculated", "desorption": {"log10_prefactor_per_second_at_250_C": 19.3, "log10_rate_constant_per_second": {"r²SCAN+rVV10": [11.4, 12.9, "at once"], "rev-vdW-DF2": [12.1, "at once", "at once"], "optB88-vdW": [8.1, 10.3, 11.7], "HSE06-D3(BJ)": [10.9, 12.5, "at once"], "spread": [4.0, null, null]}}}, "fastest_reaction_by_r²SCAN+rVV10_at_250_C": {"equation": "Cl* + Hf(NEtMe)₄ → NEtMe* + HfCl(NEtMe)₃", "doubts": ["Some of these results are doubtful; see the notes after them."], "sort": "a swap of its NEtMe for the face's Cl", "lengths_at_its_top_Å": {"Si–N, forming": 2.8}, "barrier_eV": {"r²SCAN+rVV10": 1.35, "rev-vdW-DF2": 1.34, "optB88-vdW": 1.3, "HSE06-D3(BJ)": 1.43, "spread": "0.13 eV (10%)"}, "top_eV": {"r²SCAN+rVV10": 0.59, "rev-vdW-DF2": 0.64, "optB88-vdW": 0.26, "HSE06-D3(BJ)": 0.62, "spread": "0.38 eV (64%)"}, "reaction_energy_with_the_by_product_in_the_gas_eV": {"r²SCAN+rVV10": -0.81, "rev-vdW-DF2": -0.74, "optB88-vdW": -0.78, "HSE06-D3(BJ)": -0.78, "spread": "0.07 eV (9%)"}, "the_same_with_the_product_settled_to_a_lower_form_which_the_rates_do_not_use_eV": {"r²SCAN+rVV10": -0.93, "rev-vdW-DF2": -0.86, "optB88-vdW": -0.9, "HSE06-D3(BJ)": -0.9, "spread": "0.07 eV (8%)"}, "vibrations": "calculated", "log10_prefactor_per_second_at_250_C": 10.4, "notes_on_the_results": {"doubts": ["Its top is that of an earlier step, on the one way that DFT traced back from its path's start, and another way might be lower."]}}, "log10_rate_of_the_fastest_reaction_per_site_per_second": {"r²SCAN+rVV10": [-13.2, -11.7, -10.6], "rev-vdW-DF2": [-13.8, -12.2, -11.0], "optB88-vdW": [-9.4, -8.5, -8.0], "HSE06-D3(BJ)": [-13.6, -12.0, -10.9], "spread": [4.4, 3.7, 3.0]}, "other_reactions": [{"equation": "Hf(NEtMe)₄ → Hf(NEtMe)₃* + NEtMe*, opening one of the face's Si–Si bonds", "doubts": ["Some of these results are doubtful; see the notes after them."], "r²SCAN+rVV10": {"top_eV": 2.45, "reaction_energy_eV": 1.43}, "notes_on_the_results": {"doubts": ["At 250 °C its product mostly falls back.", "A stretch of its way has no located saddle, and a higher one may lie there.", "One of its bonds parts where no saddle was located, so its saddle is that of another stage.", "On its path the molecule comes near its periodic image, so the values include that contact.", "A path with a saddle 1.42 eV lower was passed over, for its poorer product or its other stages."]}}], "notes_on_the_results": {"doubts": ["The bound molecule comes within 2.8 Å of its periodic image, so its energy includes that contact.", "In r²SCAN+rVV10 the bound molecule closes the slab's gap, so part of an electron has probably moved between them, and the binding may depend more than usual on the cell and the functional."]}}, "SiO₂": {"cell": "1.45 nm², 101 atoms before the gas, 1×1 k-points and 540 eV", "whole_molecule": {"held_by": "1 bond between its N and the face's Si, 1 bond between its Hf and the face's O and 1 hydrogen bond between its N and the face's H", "shortest_distances_Å": {"its N to the face's Si": 1.88, "its Hf to the face's O": 2.26, "its N to the face's H": 1.71}, "its_most_stretched_bond": "Hf–N, by 10%", "bader_charge_of_the_bound_molecule_e": 0.15, "binding_energy_eV": {"r²SCAN+rVV10": -1.71, "rev-vdW-DF2": -1.52, "optB88-vdW": -1.96, "HSE06-D3(BJ)": -1.72, "ωB97M-V": -1.78, "spread": "0.44 eV (26%)"}, "vibrations": "calculated", "desorption": {"log10_prefactor_per_second_at_250_C": 22.7, "log10_rate_constant_per_second": {"r²SCAN+rVV10": [4.2, 7.7, 10.1], "rev-vdW-DF2": [6.4, 9.5, 11.6], "optB88-vdW": [1.2, 5.3, 8.1], "HSE06-D3(BJ)": [4.0, 7.6, 10.0], "ωB97M-V": [3.2, 7.0, 9.5], "spread": [5.2, 4.2, 3.5]}}}, "fastest_reaction_by_r²SCAN+rVV10_at_250_C": {"equation": "O–H* + Hf(NEtMe)₄ → O–Hf(NEtMe)₃* + HNEtMe, with further changes of bonds", "doubts": ["Some of these results are doubtful; see the notes after them."], "sort": "exchange of its NEtMe with the face's O–H", "reaction_energy_with_the_by_product_in_the_gas_eV": {"r²SCAN+rVV10": -2.05, "rev-vdW-DF2": -2.0, "optB88-vdW": -2.23, "HSE06-D3(BJ)": -2.17, "ωB97M-V": -2.01, "spread": "0.23 eV (11%)"}, "vibrations": "calculated", "notes_on_the_results": {"doubts": ["No barrier was found on the path to its product, so its rate is an upper limit.", "Bonds other than its own changed too, and the energies include that."]}}, "log10_rate_of_the_fastest_reaction_per_site_per_second": {"r²SCAN+rVV10": [4.1, 4.1, 4.0], "rev-vdW-DF2": [4.1, 4.1, 4.0], "optB88-vdW": [4.1, 4.1, 4.0], "HSE06-D3(BJ)": [4.1, 4.1, 4.0], "ωB97M-V": [4.1, 4.1, 4.0], "spread": [0.0, 0.0, 0.0]}}}, "comparison": {"about": "These are calculated steps on ideal slabs, and no forecast of whether or where a film grows, even where the methods agree. A rule that we built on such steps called 22 of 50 published cases of selective deposition rightly (44%), where always saying “no selectivity” gets 25. What follows comes from the same states as the rates above. The precursor's uptake is how often an empty site gains it for at least a second. Where the bound molecule stays that long, every collision is assumed to count, less any that a calculated saddle before that state turns back. Otherwise it's the collisions times the chance of its likeliest reaction that leaves its central atom there. It has a range where a product can fall back or carry that atom off, or where the whole molecule, if it ignored its neighbours, would fill most sites but leaves within a second, as the further step that uses that state up takes a second or no time. Where r²SCAN+rVV10 has a by-product leave within that second, its calculated exit is the further step, and gives no range.", "log10_of_the_precursor's_uptake_on_Cl-terminated Si_over_that_on_SiO₂": {"r²SCAN+rVV10": ["-42.1 to -17.3", "-38.4 to -15.7", "-36.0 to -14.6"], "rev-vdW-DF2": ["-41.7 to -17.9", "-38.0 to -16.2", "-35.7 to -15.0"], "optB88-vdW": ["-37.5 to -13.5", "-34.5 to -12.6", "-32.7 to -12.0"], "HSE06-D3(BJ)": ["-40.7 to -17.7", "-37.4 to -16.1", "-35.2 to -14.9"], "spread": [4.6, 3.9, 3.3]}, "at_250_C": "By r²SCAN+rVV10, on Cl-terminated Si the precursor is taken up by reacting (Hf(NEtMe)₄ → Hf(NEtMe)₃* + NEtMe*, opening one of the face's Si–Si bonds), at under 10^-10 s⁻¹. On Cl-terminated Si part of that reaction's way has no calculated top, so the rate may be too high. On Cl-terminated Si that reaction may have an easier way than the one that is given, so the rate may be too low. On SiO₂ the precursor is taken up by reacting (O–H* + Hf(NEtMe)₄ → O–Hf(NEtMe)₃* + HNEtMe, with further changes of bonds), at about 10^4 s⁻¹. On SiO₂ DFT didn't search for a barrier on the way to that path's start, so the rate may be too high. Its calculated uptake is at least tenfold faster on SiO₂ by all 4 methods."}, "run_times": {"about": "Measured hours of all the calculations that this pair draws on, most of which other records share. A card is a GPU.", "programs": ["dft", "dft", "PET-MAD-S 1.6.0", "dft-python", "simple-dftd3 1.7"], "r²SCAN+rVV10": {"core_hours": 411.13}, "rev-vdW-DF2": {"core_hours": 7.39}, "optB88-vdW": {"core_hours": 8.51}, "HSE06-D3(BJ)": {"core_hours": 36.46, "card_hours": 0.02}, "ωB97M-V": {"core_hours": 90.46, "card_hours": 0.04}, "searches, and other runs": {"core_hours": 156.49, "card_hours": 0.13}}}